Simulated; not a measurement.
{"formula": "BaAg2OsCl8", "space_group": "P-1", "property": "effective masses", "method": {"name": "r²SCAN+rVV10 without spin–orbit coupling or phonons, as the bare bands' conductivity masses, averaged over each edge's carriers at 300 K", "program": "The DFT code and BoltzTraP2 26.3.1"}, "notes": ["A carrier's mass is the harmonic mean over directions.", "The distance to the next band is the least at one k-point, among the states within 0.1 eV of the edge.", "Spin–orbit coupling on its heavy atoms can change the masses markedly.", "The moments are held in their order, which a real crystal may have lost at 300 K. Another order, even of nearly the same energy, can halve or double a heavy mass.", "Values are capped at 50 mₑ. A heavier mass is only rough, and the interpolation's noise can make it far too light.", "The remaining notes are on the crystal's structure and ground state.", "The ground state's two gaps alone don't show whether spin–orbit coupling has inverted the bands.", "Without a U, the gap in r²SCAN+rVV10 of a compound with moments on an open d shell can be several times too narrow.", "With spin–orbit coupling a gap in r²SCAN+rVV10 is usually too narrow, unless the bands are inverted, so it needn't be nearer the real one than the gap without.", "The magnetic orders were compared without spin–orbit coupling, which is strong on Os, and can change which is lowest.", "r²SCAN+rVV10 can choose the wrong magnetic order, or give one to a crystal that really has none."], "caution": "Some of these results are doubtful; see the notes after them.", "values": {"electron_mass_mₑ": 13, "electron_masses_by_direction_mₑ": {"at 5° from a": 6.4, "at 5° from the normal to the ab plane": 15, "at 2° from the normal to the ac plane": "over 50"}, "electron_density_of_states_mass_mₑ": 9.6, "effective_density_of_conduction_states_at_300_K_per_cm3": 7.4e+20, "distance_to_the_next_conduction_band_of_its_spin_eV": 0.0, "hole_mass_mₑ": 6.2, "hole_masses_by_direction_mₑ": {"at 7° from [10−1]": 3.5, "at 14° from [1−11]": 7.0, "at 15° from the normal to the ac plane": 17}, "hole_density_of_states_mass_mₑ": 6.4, "effective_density_of_valence_states_at_300_K_per_cm3": 4e+20, "distance_to_the_next_valence_band_of_its_spin_eV": 0.27}, "structure": {"cell": {"a": 5.726, "b": 6.494, "c": 8.586, "alpha": 90.37, "beta": 91.31, "gamma": 112.88}, "sites": [["Ag", "2i", 0.0208, 0.5176, 0.2364], ["Ba", "1a", 0, 0, 0], ["Os", "1b", 0, 0, 0.5], ["Cl", "2i", 0.2219, 0.7695, 0.4925], ["Cl", "2i", 0.2607, 0.2341, 0.3136], ["Cl", "2i", 0.2698, 0.2248, 0.6988], ["Cl", "2i", 0.3083, 0.6987, 0.9871]], "relaxed_in": "r²SCAN+rVV10", "starting_structure": "a calculated one from the Alexandria database"}, "ground_state": {"method": "r²SCAN+rVV10", "program": "dft", "energy_above_hull_meV_per_atom": 56, "magnetic_order": "antiferromagnetic"}, "notes_on_the_results": {"notes": ["Electrons: 6.41 mₑ at 5° from a, 14.7 at 5° from the normal to the ab plane and 79 at 2° from the normal to the ac plane, with a harmonic mean of 12.7. Their density-of-states mass, with all bands and valleys, is 9.57 mₑ. At the edge's own wavevector, the next band of its spin lies 0.11 eV higher. Among the states within 0.1 eV of the edge, that vertical distance falls to zero.", "The gap of these bands, 0.42 eV, is well under HSE06's, 1.52, so their edges may be other states than the real ones, or have other shapes.", "The magnetic cell is twice as large as the crystal's primitive cell. That folds the bands, so the next band can be the same one, brought from another wavevector.", "The remaining notes are on the crystal's structure and ground state.", "The crystal's strongest bonds, judged by their lengths, formed layers before its relaxation, and now form a three-dimensional network."], "on_the_method": {"known_error": "We have no test on magnets or on bands as narrow as its electrons' and holes', whose masses depend strongly on the functional, and whose real carriers often hop as small polarons."}}, "run_times": {"this_property": ["r²SCAN+rVV10 single point with band energies, 6 runs (24 atoms, 72 k-points, spin-polarised): from 31 s (bands at 2 k-points) to 5.7 min (bands at 320 k-points) on 16 vCPUs (Intel Xeon), summing to 16 min.", "BoltzTraP2, band interpolation and Boltzmann transport (24 atoms, 10 bands, 310 irreducible k-points): 6 s on 4 vCPUs (AMD EPYC).", "Together these used 4.2 vCPU-hours."]}}